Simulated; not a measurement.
{"formula": "GdPd2Ge", "space_group": "Pnma", "property": "magnetic moments under pressure", "method": {"name": "r²SCAN, from cells of slightly less and more volume with the shape and atoms relaxed, at 0 K", "program": "dft", "known_error": "In our tests of r²SCAN on three strongly magnetic metals, the net moment's fall with pressure was within 12% of the measured one in two of them, but three times too small in YFe₂, and in 29 crystals whose d ln m/d ln V was 1 or more, another meta-GGA found no magnetic order in half, and typically differed by a factor of two in the rest."}, "notes": ["The remaining notes are on the crystal's structure and ground state.", "r²SCAN can choose the wrong magnetic order in a metal."], "caution": "The crystal's structure or ground state is in some doubt; see the notes after the results.", "structure": {"cell": {"a": 7.49, "b": 7.039, "c": 5.616}, "sites": [["Gd", "4c", 0.032, 0.25, 0.1479], ["Pd", "8d", 0.1791, 0.0517, 0.5885], ["Ge", "4c", 0.3791, 0.25, 0.8514]], "relaxed_in": "r²SCAN", "starting_structure": "a calculated one from the Open Quantum Materials Database"}, "values": {"log_moment_slope_with_log_volume": 0.01, "hydrostatic_bulk_modulus_GPa": 122}, "ground_state": {"method": "r²SCAN", "program": "dft", "energy_above_hull_meV_per_atom": 0, "magnetic_order": "ferromagnetic", "kind_of_order_is_decided_in_this_method": false}, "notes_on_the_results": {"notes": ["With 2% less and more volume (steps of 0.02 in ln V), and the shape and atoms relaxed, in the same magnetic order, the pressure changes by +2.57 and −2.33 GPa, which is a bulk modulus of 122 GPa. Each 1% of volume changes a by 0.36%, b by 0.24% and c by 0.40%.", "The integral of the spin density's size, which is 1.84 μB per atom, changes by −0.03% when squeezed and by +0.03% when stretched, so d ln m/d ln V is 0.01. The net moment changes by +0.002 and −0.003 μB per formula unit.", "The remaining notes are on the crystal's structure and ground state.", "The magnetic order is undecided, since the lowest states are too close to rank with confidence."]}, "run_times": {"this_property": ["r²SCAN relaxation in a fixed cell, 8 runs (16 atoms, 300 k-points, spin-polarised): from 37 s (2 steps) to 2.3 min (4 steps) on 16 vCPUs, summing to 11 min."]}}